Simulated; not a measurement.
{"formula": "La3Ga3Al", "space_group": "C2/m", "property": "Bader charges", "method": {"name": "r²SCAN, with Bader's analysis of the density", "program": "our DFT code", "known_error": "In our tests on over 100 crystals, our DFT code's and VASP's mean charges of an element differed by 0.01 e in the median, and by about 0.3 e at most, in perchlorates, where our DFT code's match a calculation with all the electrons."}, "notes": ["Sites are numbered by element in the order of the structure's list, and are given only where an element's atoms differ by 0.05 e or more.", "A Bader charge is not an oxidation state: in a salt it's usually smaller, and in an alloy it also counts how the atoms share the space.", "Our own script averages the atoms' charges, and gives any maximum of the density on a bond between two like atoms of a non-metal or metalloid to those atoms.", "Electrons between the atoms, as in an electride, count as an atom's unless the density has a maximum there.", "The remaining notes are on the crystal's structure and ground state.", "r²SCAN can give a metal moments that are too large, or that the real one lacks, and can choose the wrong order."], "structure": {"cell": {"a": 11.666, "b": 4.501, "c": 14.777, "beta": 109.94}, "sites": [["La", "4i", 0.0222, 0, 0.3853], ["La", "4i", 0.1053, 0, 0.9217], ["La", "4i", 0.242, 0, 0.2251], ["Ga", "4i", 0.3477, 0, 0.4565], ["Ga", "4i", 0.4003, 0, 0.9243], ["Ga", "4i", 0.4629, 0, 0.7683], ["Al", "4i", 0.2704, 0, 0.6084]], "relaxed_in": "r²SCAN", "starting_structure": "a calculated one from the Alexandria database"}, "values": {"mean_charges_e": {"La": 1.24, "Ga": -1.38, "Al": 0.43}, "charges_of_unlike_sites_e": {"La1": 1.27, "La2": 1.24, "La3": 1.21, "Ga1": -1.48, "Ga2": -1.25, "Ga3": -1.42}, "mean_basin_volumes_Å3": {"La": 26.3, "Ga": 28.8, "Al": 17.2}}, "ground_state": {"method": "r²SCAN", "program": "our DFT code", "energy_above_hull_meV_per_atom": 21, "magnetic_order": "ferromagnetic"}, "run_times": {"this_property": ["Our DFT code, r²SCAN single point with Bader charges (14 atoms, 288 k-points, spin-polarised): 78 s on 16 vCPUs (AMD EPYC)."]}}